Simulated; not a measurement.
{"formula": "HgCdS2", "space_group": "Pmn2_1", "property": "point defect", "of": {"defect": "S vacancy", "site": ["S", "2a", 0, 0.0846, 0.6222]}, "method": {"name": "r²SCAN+rVV10 supercell at one k-point, searched from several starting structures in PBEsol, corrected for its size, and set against HSE06's band edges", "program": "VASP 6.6.1, with our DFT code for the band edges and the permittivity, and pydefect 0.10.1 for the correction", "known_error": "Seven anion vacancies' levels were 0.6 eV from measured ones on average; formation energies were 0.5 eV off for Schottky and Frenkel pairs, nearly all in halides, and a like calculation of neutral oxygen vacancies was 0.8 eV off."}, "notes": ["The remaining notes are on the crystal's structure and ground state.", "Without spin–orbit coupling, a narrow gap in r²SCAN+rVV10 of a compound of Sb, Te, Hg or Tl can be too wide as well as too narrow."], "caution": "Some of these results are doubtful; see the notes after them.", "structure": {"cell": {"a": 4.162, "b": 7.18, "c": 6.78}, "sites": [["Hg", "2a", 0, 0.0849, 0], ["Cd", "2a", 0, 0.4174, 0.4981], ["S", "2a", 0, 0.0846, 0.6222], ["S", "2a", 0, 0.4207, 0.1242]], "relaxed_in": "r²SCAN+rVV10", "starting_structure": "a calculated one from the Alexandria database"}, "values": {"host_band_gap_eV": 1.24, "stable_charges": [2, 0], "further_charges_may_be_stable": true, "transition_levels": [{"charges": "+2/0", "above_valence_band_eV": 0.64, "below_conduction_band_eV": 0.6}], "formation_energy_with_fermi_level_at_valence_band_top_eV": {"+2": -0.25, "0": 1.03}, "formation_energy_with_fermi_level_in_mid_gap_eV": 0.99, "growth_for_these_energies": {"favours_the_defect": "most", "chemical_potentials_from_elements_at_0_K_eV": {"S": -0.48}, "in_equilibrium_with": ["the phases into which the crystal would decompose, in its place", "elemental Hg", "solid CdS from the Materials Project"]}, "opposite_growth": {"chemical_potentials_from_elements_at_0_K_eV": {"S": 0.0}, "in_equilibrium_with": ["the phases into which the crystal would decompose, in its place", "elemental S"], "adds_to_formation_energy_eV": 0.48}}, "ground_state": {"method": "r²SCAN+rVV10", "program": "our DFT code", "energy_above_hull_meV_per_atom": 25, "magnetic_order": "none"}, "notes_on_the_results": {"notes": ["Charges from +2 to 0 were calculated, in a supercell of 48 atoms whose images lie 9.9 Å apart. There, at one mean-value k-point, away from Γ, VASP relaxed eight defect structures with PBEsol, and then, with r²SCAN+rVV10, the best at each charge that the defect held. A relaxation stops, often at its first step in the second functional, once it is predicted to gain under 4 meV more in the first or 8 meV in the second, and that gain is counted. One that runs out of steps may have up to 50 meV left. The size correction (after Kumagai and Oba) uses a static permittivity of 12.4 to 14.1 by axis. Of two sites it is on the one that is lowest at a charge of +2, by 0.49 eV in PBEsol. Its other charges were started only there, and on another site its levels may differ.", "Aligned by the mean electrostatic potential, HSE06's valence-band top lies 0.35 eV below r²SCAN+rVV10's, and its conduction-band bottom 0.29 eV above r²SCAN+rVV10's, whose gap is 0.61 eV with the supercell's settings. These values leave out spin–orbit coupling, which narrows the ground state's gap by 0.02 eV. Unless it is said below, a deep level stays put while those edges move, so its depth changes by that edge's shift.", "The level (+2/0) takes more than one electron at once (negative U), and there the charge +1 lies 0.57 eV higher by a hydrogen-like estimate.", "At a charge of +2, its nearest Cd (at first 2.53 Å away) moves about 0.6 Å outwards, and its 3 nearest Hg (at first 2.55 Å away) move about 0.6 Å outwards. At a charge of 0, its nearest Cd (at first 2.53 Å away) moves about 0.3 Å inwards, and its 3 nearest Hg (at first 2.55 Å away) move by up to 0.6 Å outwards and 0.8 Å inwards.", "These energies put the crystal 25 meV per atom above its competing phases of other formulas, which is within the functional's error, so it is taken as level with them, which narrows the chemical potentials' range or fixes them.", "No run was made at a negative charge, since the search stops where PBEsol shows no level of the defect's own for more electrons, so such a state isn't ruled out.", "With the Fermi level less than 0.12 eV above the valence-band top its energy is below zero, so it would form until it had pushed the Fermi level back."]}, "run_times": {"this_property": ["Our DFT code, r²SCAN single point, 2 runs (8 atoms): 9 s (54 k-points) and 19 s (180 k-points) on 4 vCPUs (AMD EPYC).", "Our DFT code, r²SCAN single point with band energies (8 atoms, 128 k-points, bands at 142 k-points): 17 s on 16 vCPUs (AMD EPYC).", "Our DFT code, r²SCAN single point with band energies, 2 runs (8 atoms, bands at 4 k-points): 15 s (108 k-points) and 17 s (128 k-points) on 4 vCPUs (AMD EPYC).", "Our DFT code, HSE06 single point (8 atoms, 108 k-points): 58 s on 16 vCPUs (AMD EPYC).", "Our DFT code, r²SCAN DFPT Γ-point phonons, permittivity and Born charges with their ground state (8 atoms, 180 k-points, further k-points of its own for the field's response): 65 s on 16 vCPUs (AMD EPYC).", "pydefect, finite-size charge corrections, 7 runs: 2 s each on 4 vCPUs (Intel Xeon), summing to 14 s.", "Its runs, timed or not, include those on the perfect crystal, and any on an element, but not those behind its hull of competing phases."]}}